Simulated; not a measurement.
{"formula": "Si2(CN2)N2", "space_group": "Aea2", "property": "core-level shift in X-ray photoemission", "of": {"line": "Si 2p", "reference": "silicon, in space group 227"}, "method": {"name": "r²SCAN without spin–orbit coupling, with a core electron taken out of one atom in a supercell of 84 atoms, and the valence electrons relaxed (ΔSCF). Our own script subtracts the reference crystal's result", "program": "VASP 6.6.1, with our DFT code and pydefect 0.10.1 for a charged supercell's images", "known_error": "In our tests on 31 lines of mostly covalent crystals with a gap and no oxygen or halogen, it missed the measured shifts by 0.3 eV on average, usually too high, and by about 0.9 in diamond, AlN and ZnS, while in ionic oxides most shifts were about 1 eV too high."}, "notes": ["The hole leaves the supercell charged. The screening part includes a correction of +0.61 eV for its periodic images, with the electrons' permittivity of 2.8 to 4.3 that our DFT code gives in r²SCAN.", "Counted from the valence band's top, as the known error's measurements of such crystals are too, a shift tells as much of that top as of the atom's charge. Counted from the Fermi level, as most spectra are, the line would lie higher by up to that top's real distance from the conduction band. The top is r²SCAN's, whose error differs between kinds of state, so a small shift between two crystals with unlike tops may be the functional's.", "The reference is counted from its valence band's top, so the shift is higher than it would be from its Fermi level, by up to its gap. The reference's hole is corrected for its periodic images, and that is subtracted with it.", "A positive shift is a higher binding energy than the reference's. The initial-state part is from the level's depth in the ground state, and the screening part is positive where the hole is screened less well than in the reference. Satellites, vibrations and surfaces are left out.", "The level's depth is from the crystal's own cell, and the screening part from two runs of the supercell with the same settings, with the hole and without. There the hole's atom is a species of its own, and the others may have softer PAW files.", "The reference was calculated at its measured structure.", "The remaining notes are on the crystal's structure and ground state.", "The gap in r²SCAN is typically 20 to 30% too narrow, by our tests."], "structure": {"cell": {"a": 5.469, "b": 13.925, "c": 4.85}, "sites": [["Si", "8b", 0.0971, 0.2023, 0], ["C", "4a", 0, 0, 0.0489], ["N", "8b", 0.0286, 0.0856, 0.0551], ["N", "8b", 0.1257, 0.2281, 0.6543]], "relaxed_in": "r²SCAN", "starting_structure": "a calculated one from the Materials Project"}, "values": {"binding_energy_from_the_valence_band_top_eV": 100.32, "binding_energy_shift_eV": 1.53, "initial_state_part_eV": -0.27, "screening_part_eV": 1.8, "counted_from": "the valence band's top", "reference_counted_from": "the valence band's top"}, "ground_state": {"method": "r²SCAN", "program": "our DFT code", "energy_above_hull_meV_per_atom": 85, "magnetic_order": "none"}, "run_times": {"this_property": ["Our DFT code, r²SCAN DFPT permittivity and Born charges with their ground state (14 atoms, 75 k-points, 75-point k-mesh for the density and further k-points of its own for the field's response): 10 s on 16 vCPUs (AMD EPYC).", "Our DFT code, r²SCAN DFPT permittivity and Born charges with their ground state (2 atoms, 9×9×9 k-mesh, 9×9×9 k-mesh for the density and further k-points of its own for the field's response): 3 s on 4 vCPUs (AMD EPYC).", "pydefect, image-charge correction, 2 runs: 2 s each on 4 vCPUs (AMD EPYC).", "Its runs, timed or not, include those on its reference."]}}